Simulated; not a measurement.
{"formula": "Ba3BiO", "space_group": "Pm-3m", "property": "orbital make-up of the electronic states", "method": {"name": "r²SCAN+rVV10, with Löwdin's projections of the states", "program": "our DFT code", "known_error": "In our tests on 61 crystals, our DFT code and VASP agreed within 0.05 eV on a centre and 1 point on a share nine times in ten, but another choice of orbitals often changes a share by 10 to 60% of itself, and typically moves a centre by 0.1 eV, or by 0.3 for an early metal's d and 0.7 for a metal's p."}, "notes": ["Our DFT code projects the states on free atoms' orbitals, made orthogonal by Löwdin's method, and our own script averages over energy, so counts and shares are approximate.", "A shell's centre is the mean energy of the middle 80% of its filled states, over all its element's atoms, and its marks are the means around their 10% and 90% points. Its count includes its share of the bonds, so a formally empty shell has one too.", "What a shell has below the lowest energy that is counted, as in the 2s bands of N, O and F, is left out, so its count can be short.", "Energies are from the Fermi level, and states are counted down to −12 eV, or −17 for Ba 5p and Bi 6s. A shell may have gaps between its marks, so its centre is a mean and needn't be a level. Weight in a distant band can pull a mark far out, and the centre too.", "Densities of states are of both spins, and are converged to about 5%, except beside narrow peaks and in dips. Those at the Fermi level are averaged over about 0.1 eV, so beside a steep edge they take in its tail.", "The rest of the states lies in shells that aren't named, such as most elements' outer s, or in no orbital, as between the atoms. Most metals' empty p shells aren't projected on, so their neighbours' counts and shares take in part of that weight.", "The empty d shell of Ba is projected on for the shares, and not for the counts.", "The d shell of Ba is wide enough to take in part of the neighbours' states, so its weight at the Fermi level can be too high.", "These states are calculated without spin–orbit coupling, which would split Ba 5p and Bi 6p."], "values": {"filled_shells": {"Ba 5p": {"electrons_per_atom": 5.9, "centre_eV": -14.74, "lower_mark_eV": -15.3, "upper_mark_eV": -14.3}, "Bi 6s": {"electrons_per_atom": 1.8, "centre_eV": -11.02, "lower_mark_eV": -11.2, "upper_mark_eV": -10.9}, "Bi 6p": {"electrons_per_atom": 4.7, "centre_eV": -2.62, "lower_mark_eV": -3.2, "upper_mark_eV": -2.2}, "O 2p": {"electrons_per_atom": 5.3, "centre_eV": -4.43, "lower_mark_eV": -5.1, "upper_mark_eV": -3.8}}, "states_at_the_fermi_level_per_eV_per_atom": 0.53, "mean_states_per_eV_per_atom_in_ranges_from_the_fermi_level": {"−1.5 to 0 eV": 0.13, "−0.3 to 0 eV": 0.43, "0 to 0.3 eV": 0.61, "0 to 1.5 eV": 1.06}, "shares_at_the_fermi_level_percent": {"Ba 5d": 91, "Bi 6p": 3, "O 2p": 1, "the rest": 5}, "states_at_the_fermi_level_per_eV_per_atom_of_its_element": {"Ba 5d": 0.81, "Bi 6s": 0.012, "Bi 6p": 0.083, "O 2p": 0.015}}, "structure": {"cell": {"a": 5.412}, "sites": [["Ba", "3c", 0, 0.5, 0.5], ["Bi", "1a", 0, 0, 0], ["O", "1b", 0.5, 0.5, 0.5]], "relaxed_in": "r²SCAN+rVV10", "starting_structure": "a calculated one from the Alexandria database"}, "ground_state": {"method": "r²SCAN+rVV10", "program": "our DFT code", "energy_above_hull_meV_per_atom": 25, "magnetic_order": "none"}, "notes_on_the_results": {"notes": ["Within 1.5 eV of the Fermi level the density of states, per eV and atom and averaged over about 0.1 eV, is highest (1.58) at +1.40 eV. Unaveraged, it is under 0.002, as in a gap or a very light band, from about −1.59 to −0.94 eV."]}, "run_times": {"this_property": ["Our DFT code, r²SCAN+rVV10 single point with density of states, 2 runs (5 atoms, 7×7×7 k-mesh, 12×12×12 k-mesh for the density of states): 10 to 18 s each on 4 vCPUs (AMD EPYC).", "Of these, the runs added for the analysis of the shells (methods run: r²SCAN+rVV10) used 40 vCPU-seconds.", "Of these, the runs added for the analysis of the Fermi level (methods run: r²SCAN+rVV10) used 72 vCPU-seconds.", "A calculation may also rest on runs that weren't added for it."]}}